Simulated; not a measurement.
{"material": "amorphous Zr₀.₇Zn₀.₃O₁.₂₄N₀.₃₁ on 4H-SiC", "family": "amorphous insulators on GaN and silicon carbide", "design": {"channel": "4H-SiC", "host": "Zr", "guest": "Zn", "share": 0.3, "nitrogen": 0.2}, "what": "one cell of amorphous Zr₀.₇Zn₀.₃O₁.₂₄N₀.₃₁", "formula": "Zn13Zr30N14O52", "method": "Quenched from the melt with the learned potential PET-MAD, which also gave the vibrations, and relaxed with its cell in r²SCAN (our DFT code). The gap with vibrations is from one snapshot, so its difference from the gap at rest is noisy. A gap is at Γ. It passes over one filled level for every 20 anions, and up to as many empty ones that are spread over fewer than ten atoms. The optical permittivity is from r²SCAN in VASP.", "check_against_measurements": {"summary": "Barriers for holes were compared with 18 photoemission values from three groups, mostly of simple oxides on GaN. A change of insulator within one group's values was 0.63 eV off, against 1.03 eV for predicting no change, but among the metal oxides alone it was hardly better than predicting no change. Barriers for electrons failed the same check (1.6 eV off, no better than no change), and oxynitrides, the interface's own dipole and the other properties are unchecked.", "properties": {"barrier for holes": {"bar": "missed, with an error in a change of 0.63 eV, where 0.5 was allowed and predicting no change gives 1.03", "least_change_taken_as_resolved": "0.65 eV"}}, "failed": {"barrier for electrons": "an error in a change of 1.63 eV, against a bar of 0.50 and 1.60 for predicting no change"}}, "known_limit": "Against 12 measured cases on GaN and SiC, ten of this method's conduction edges were within about 0.8 eV, as often high as low. MgO's was about 3 eV too low, and that of an oxide of Al and Ti 1.5 eV too high. So a change in the barrier for electrons between insulators was no better than predicting none.", "caveats": ["By our own rule, a cell is partly crystallised if its cations' strongest Bragg peak is over half a perfect crystal's. Glassy ones have 0.15 to 0.4 of it, and some lie between.", "The hybrid's gaps of these glasses can miss those of real films by about 2 eV either way. Silica's is 9.9 eV against a measured 8.9 (Afanas'ev and Stesmans, 2000), and MgO's barriers on GaN are 2.3 eV for holes and 0.1 for electrons, against a measured 1.2 and 2.8 (Supardan and colleagues, 2019)."], "quench_ps": 13.8, "partly_crystallised": false, "density_g_cm3": 5.347, "optical_permittivity_zz": 5.059, "gap_ev": {"r2scan": 3.072, "hse06": 3.984, "dielectric_dependent_pbe0": 4.302, "dielectric_dependent_pbe0_with_vibrations": 4.238}, "cations": {"Zn": {"anions_around": 3.846, "median_bond_angstrom": 1.994}, "Zr": {"anions_around": 6.1, "median_bond_angstrom": 2.146}}, "largest_force_left_ev_angstrom": 0.022, "structure_from_learned_potential": {"lattice_angstrom": [[11.294, 0.0, 0.0], [0.0, 11.294, 0.0], [0.0, 0.0, 11.294]], "sites_fractional": [["O", 0.928, 0.6368, 0.8235], ["O", 0.2104, 0.7597, 0.9361], ["O", 0.9641, 0.6338, 0.2518], ["Zr", 0.2239, 0.8741, 0.0808], ["N", 0.6895, 0.1674, 0.3007], ["O", 0.8313, 0.9219, 0.6838], ["Zr", 0.3932, 0.4594, 0.1519], ["Zr", 0.1043, 0.1728, 0.0541], ["Zr", 0.8517, 0.5161, 0.7218], ["O", 0.1873, 0.4289, 0.7588], ["Zr", 0.8788, 0.7887, 0.1764], ["O", 0.7315, 0.6606, 0.1774], ["N", 0.2135, 0.9009, 0.6744], ["Zr", 0.621, 0.9829, 0.2691], ["Zr", 0.1404, 0.4718, 0.5634], ["O", 0.9761, 0.793, 0.5201], ["Zn", 0.7869, 0.2496, 0.693], ["Zr", 0.467, 0.6215, 0.9284], ["N", 0.5549, 0.4883, 0.0301], ["O", 0.6814, 0.4579, 0.3425], ["Zn", 0.1771, 0.4648, 0.9323], ["Zn", 0.6506, 0.4101, 0.5092], ["Zr", 0.8126, 0.7999, 0.8267], ["O", 0.7321, 0.9618, 0.4243], ["N", 0.9708, 0.5323, 0.59], ["N", 0.477, 0.3041, 0.2135], ["Zr", 0.162, 0.8317, 0.5178], ["O", 0.7647, 0.456, 0.9044], ["O", 0.5737, 0.0335, 0.0879], ["N", 0.0542, 0.4431, 0.3807], ["Zn", 0.7126, 0.5918, 0.0165], ["O", 0.7354, 0.2222, 0.8567], ["O", 0.9845, 0.8648, 0.8544], ["O", 0.7029, 0.2617, 0.0573], ["Zr", 0.427, 0.1421, 0.1317], ["O", 0.3529, 0.9932, 0.9957], ["Zn", 0.4457, 0.7452, 0.1986], ["N", 0.1719, 0.9914, 0.4244], ["O", 0.6833, 0.4866, 0.6605], ["Zn", 0.2767, 0.8012, 0.7929], ["N", 0.6973, 0.9457, 0.8929], ["O", 0.5406, 0.6182, 0.5029], ["O", 0.279, 0.2147, 0.0519], ["Zr", 0.4298, 0.8978, 0.6317], ["Zr", 0.7709, 0.1395, 0.4556], ["Zn", 0.3391, 0.9401, 0.3624], ["Zn", 0.9599, 0.3226, 0.4579], ["O", 0.9147, 0.1438, 0.0134], ["O", 0.1047, 0.2968, 0.577], ["O", 0.2165, 0.4343, 0.1896], ["Zr", 0.3461, 0.1411, 0.8693], ["N", 0.3512, 0.8057, 0.4856], ["Zr", 0.5028, 0.1816, 0.6363], ["Zr", 0.5911, 0.6561, 0.6807], ["O", 0.7741, 0.9465, 0.149], ["O", 0.1619, 0.6468, 0.4659], ["O", 0.4826, 0.3054, 0.7674], ["O", 0.3218, 0.4973, 0.5581], ["O", 0.7726, 0.6968, 0.6714], ["O", 0.9527, 0.8992, 0.2971], ["O", 0.8843, 0.3934, 0.1329], ["O", 0.5198, 0.2957, 0.5011], ["Zr", 0.6382, 0.6339, 0.3263], ["Zn", 0.177, 0.3253, 0.3201], ["O", 0.9468, 0.1428, 0.422], ["O", 0.8042, 0.3119, 0.5261], ["O", 0.4747, 0.5419, 0.7697], ["O", 0.0535, 0.8016, 0.1033], ["O", 0.0627, 0.322, 0.9505], ["Zr", 0.0449, 0.0436, 0.3071], ["O", 0.2975, 0.8265, 0.2259], ["Zn", 0.3642, 0.4238, 0.711], ["Zr", 0.0285, 0.4777, 0.1925], ["O", 0.0719, 0.219, 0.2237], ["O", 0.601, 0.8337, 0.6032], ["Zr", 0.7446, 0.069, 0.0202], ["O", 0.3918, 0.064, 0.5498], ["O", 0.4857, 0.2148, 0.9694], ["O", 0.0566, 0.1087, 0.6665], ["Zr", 0.8706, 0.3217, 0.9652], ["Zr", 0.0339, 0.711, 0.95], ["O", 0.4618, 0.7743, 0.0321], ["N", 0.6759, 0.1322, 0.621], ["Zr", 0.6625, 0.3231, 0.2219], ["N", 0.4408, 0.5889, 0.2755], ["Zr", 0.0937, 0.2564, 0.7635], ["O", 0.1362, 0.016, 0.1409], ["O", 0.7869, 0.6875, 0.4217], ["O", 0.8539, 0.7445, 0.0034], ["O", 0.6504, 0.686, 0.868], ["O", 0.2718, 0.2346, 0.4202], ["Zr", 0.7879, 0.8343, 0.5386], ["Zn", 0.6938, 0.0212, 0.7422], ["Zr", 0.3681, 0.6297, 0.4439], ["Zn", 0.0729, 0.97, 0.7616], ["O", 0.1557, 0.1134, 0.8798], ["Zn", 0.439, 0.2167, 0.3699], ["N", 0.4471, 0.7813, 0.7841], ["Zr", 0.5971, 0.344, 0.9114], ["O", 0.2809, 0.2076, 0.7092], ["O", 0.5775, 0.8106, 0.2947], ["O", 0.9234, 0.3378, 0.7682], ["Zr", 0.2105, 0.1289, 0.5507], ["Zr", 0.5116, 0.91, 0.9149], ["O", 0.0647, 0.5519, 0.028], ["N", 0.4635, 0.0334, 0.7787], ["Zr", 0.9675, 0.63, 0.4371], ["N", 0.4484, 0.0516, 0.2921], ["O", 0.3257, 0.5251, 0.9879]]}, "structure_after_r2scan": {"lattice_angstrom": [[11.01, 0.014, 0.074], [0.014, 11.237, 0.038], [0.074, 0.038, 11.583]], "sites_fractional": [["O", 0.937, 0.641, 0.8197], ["O", 0.2159, 0.7488, 0.9352], ["O", 0.9682, 0.6345, 0.2558], ["Zr", 0.2373, 0.8693, 0.0764], ["N", 0.7018, 0.1702, 0.2999], ["O", 0.8315, 0.9175, 0.6853], ["Zr", 0.3986, 0.4616, 0.1559], ["Zr", 0.103, 0.1677, 0.0499], ["Zr", 0.8565, 0.5183, 0.7236], ["O", 0.1882, 0.4236, 0.7621], ["Zr", 0.8836, 0.7902, 0.1743], ["O", 0.7361, 0.6631, 0.1848], ["N", 0.2078, 0.8963, 0.6693], ["Zr", 0.6241, 0.9862, 0.269], ["Zr", 0.1417, 0.4686, 0.5598], ["O", 0.9731, 0.7916, 0.5164], ["Zn", 0.7788, 0.2619, 0.6874], ["Zr", 0.4502, 0.6221, 0.9324], ["N", 0.5534, 0.5038, 0.034], ["O", 0.6854, 0.4573, 0.3405], ["Zn", 0.1705, 0.4567, 0.9347], ["Zn", 0.6506, 0.4145, 0.5059], ["Zr", 0.8116, 0.8016, 0.8296], ["O", 0.7305, 0.9613, 0.4288], ["N", 0.9755, 0.5373, 0.5922], ["N", 0.486, 0.3074, 0.2104], ["Zr", 0.16, 0.8316, 0.5142], ["O", 0.7648, 0.4699, 0.9055], ["O", 0.5764, 0.0386, 0.0958], ["N", 0.0545, 0.4431, 0.3828], ["Zn", 0.7102, 0.6033, 0.0213], ["O", 0.7282, 0.2426, 0.8494], ["O", 0.9849, 0.8679, 0.8638], ["O", 0.703, 0.2641, 0.0514], ["Zr", 0.4294, 0.1488, 0.1293], ["O", 0.3597, 0.9924, 0.9884], ["Zn", 0.4475, 0.7468, 0.2009], ["N", 0.1728, 0.9917, 0.4245], ["O", 0.6871, 0.4786, 0.6613], ["Zn", 0.2622, 0.7928, 0.7862], ["N", 0.7, 0.9529, 0.8929], ["O", 0.5424, 0.6109, 0.5095], ["O", 0.2797, 0.2168, 0.0472], ["Zr", 0.4248, 0.8946, 0.632], ["Zr", 0.774, 0.1382, 0.4569], ["Zn", 0.3433, 0.9429, 0.3625], ["Zn", 0.9635, 0.3174, 0.4559], ["O", 0.914, 0.146, 0.0055], ["O", 0.1028, 0.2952, 0.5799], ["O", 0.216, 0.4368, 0.1931], ["Zr", 0.353, 0.1405, 0.8667], ["N", 0.3541, 0.8057, 0.4836], ["Zr", 0.4971, 0.1817, 0.6304], ["Zr", 0.586, 0.6495, 0.6832], ["O", 0.7785, 0.9464, 0.1461], ["O", 0.165, 0.6448, 0.4624], ["O", 0.4744, 0.295, 0.7672], ["O", 0.3242, 0.5064, 0.5725], ["O", 0.767, 0.6931, 0.6822], ["O", 0.9548, 0.8997, 0.294], ["O", 0.8723, 0.3925, 0.1387], ["O", 0.5192, 0.2958, 0.4995], ["Zr", 0.6405, 0.6338, 0.3287], ["Zn", 0.178, 0.3223, 0.3164], ["O", 0.9544, 0.1398, 0.4216], ["O", 0.8041, 0.3114, 0.5216], ["O", 0.4945, 0.5199, 0.7924], ["O", 0.0568, 0.8006, 0.0995], ["O", 0.0592, 0.3202, 0.9493], ["Zr", 0.0517, 0.0427, 0.3019], ["O", 0.2959, 0.8306, 0.2271], ["Zn", 0.3644, 0.4255, 0.717], ["Zr", 0.0248, 0.4759, 0.1961], ["O", 0.0709, 0.219, 0.2172], ["O", 0.5971, 0.8264, 0.6036], ["Zr", 0.7444, 0.0696, 0.021], ["O", 0.3912, 0.059, 0.5481], ["O", 0.4894, 0.2194, 0.966], ["O", 0.0497, 0.1085, 0.6681], ["Zr", 0.8647, 0.3281, 0.9627], ["Zr", 0.0344, 0.7067, 0.9517], ["O", 0.4421, 0.7764, 0.0337], ["N", 0.6755, 0.133, 0.6204], ["Zr", 0.684, 0.3255, 0.2176], ["N", 0.4449, 0.5901, 0.2808], ["Zr", 0.0938, 0.254, 0.7641], ["O", 0.1439, 0.0134, 0.1372], ["O", 0.7837, 0.6833, 0.4323], ["O", 0.8496, 0.7384, 0.0037], ["O", 0.6362, 0.7149, 0.8767], ["O", 0.271, 0.2367, 0.4217], ["Zr", 0.7828, 0.8329, 0.5435], ["Zn", 0.6949, 0.0304, 0.746], ["Zr", 0.3677, 0.6301, 0.4458], ["Zn", 0.0646, 0.9674, 0.7573], ["O", 0.1582, 0.1151, 0.8783], ["Zn", 0.4445, 0.2227, 0.3649], ["N", 0.4366, 0.7646, 0.7766], ["Zr", 0.5896, 0.3576, 0.9023], ["O", 0.2813, 0.198, 0.7039], ["O", 0.5796, 0.8133, 0.2942], ["O", 0.9232, 0.3419, 0.7681], ["Zr", 0.2054, 0.1291, 0.5495], ["Zr", 0.5154, 0.8943, 0.9037], ["O", 0.0548, 0.5467, 0.032], ["N", 0.4657, 0.0226, 0.775], ["Zr", 0.9665, 0.6272, 0.4363], ["N", 0.4492, 0.0584, 0.2902], ["O", 0.3199, 0.5125, 0.9912]]}, "run_times": ["r²SCAN and HSE06 on the channel's crystal in our DFT code (8 atoms): 8 s on 16 vCPUs (Intel Xeon).", "melt, quench and vibrations of the glass with PET-MAD, 6 runs (109 atoms): 2,217 to 3,262 s each on 4 vCPUs (AMD EPYC).", "r²SCAN relaxation of the glass in our DFT code, 6 runs (109 atoms): 235 to 1,387 s each on 16 vCPUs (AMD EPYC, Intel Xeon).", "levels of the glass in our DFT code, once with HSE06 and twice with dielectric-dependent PBE0, 6 runs (109 atoms): 264 to 502 s each on 16 vCPUs (AMD EPYC, Intel Xeon).", "melt and quench of the insulator on the channel with PET-MAD, 10 runs (281 atoms): 1,092 to 2,116 s each on 16 vCPUs (AMD EPYC, Intel Xeon).", "r²SCAN relaxation of the stack in our DFT code, 10 runs (377 atoms): 192 to 466 s each on 16 vCPUs (AMD EPYC, Intel Xeon)."]}